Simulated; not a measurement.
{"formula": "Rb3NaPu2O9", "space_group": "P-3m1", "property": "magnetic ground state among collinear orders", "method": {"name": "r²SCAN", "program": "dft", "known_error": "On compounds of Ce, Yb and the actinides in our tests, it told rightly whether a magnet has a net moment or is an antiferromagnet in 29 of 41, and gave moments to 30 of 43 that have no magnetic order."}, "notes": ["The moments are spins alone, and a site's is that within a sphere whose radius is about 0.4 of its atom's shortest bond.", "A label such as O2 counts that element's sites, in the structure's order.", "The values with spin–orbit coupling rest on a further run, with no atom moved and the spins started along c. All the others leave it out. A small change in an actinide's spin doesn't show that the coupling matters little.", "A partly filled 5f shell has several states in r²SCAN, and a calculation can end in one that is up to 0.1 eV per atom above the lowest, with another gap and another ranking of the magnetic orders.", "The moments on plutonium are the spins alone, without the orbital moment, which opposes the spin and is usually as large or larger. The real moments on plutonium, and their order, may be quite different, or they may vanish.", "The fillings of the 5f orbitals in these states weren't compared, so some of the difference between them may not be a coupling of the spins.", "r²SCAN puts the filled 5f levels of plutonium too high and the empty ones too low, so the real gap may be much wider than r²SCAN's, as it was by 1.5 to 2 eV in our tests of three dioxides.", "With spin–orbit coupling a gap in r²SCAN is usually too narrow, so it needn't be nearer the real one than the gap without."], "caution": "Some of these results are doubtful; see the notes after them.", "structure": {"cell": {"a": 6.078, "c": 7.519}, "sites": [["Rb", "1a", 0, 0, 0], ["Rb", "2d", "1/3", "2/3", 0.3487], ["Na", "1b", 0, 0, 0.5], ["Pu", "2d", "1/3", "2/3", 0.8411], ["O", "3e", 0.5, 0, 0], ["O", "6i", 0.1846, 0.8154, 0.6949]], "relaxed_in": "r²SCAN", "starting_structure": "a calculated one from the Alexandria database"}, "values": {"magnetic_order": "antiferromagnetic", "kind_of_order_is_decided_in_this_method": true, "net_moment_μB_per_formula_unit": 0.0, "site_moments_μB": {"Pu": [1.2, -1.2], "O2": [0.09, -0.09]}, "with_spin_orbit": {"sizes_of_spin_moments_μB": {"Pu": 1.11}}, "without_it_on_the_same_k_points": {"sizes_of_spin_moments_μB": {"Pu": 1.2}}, "list_of_orders": [{"order": "the ground state's order (spins opposed in all of the Pu–Pu pairs at 4.25 Å and all at 6.21 Å)", "energy_meV_per_magnetic_atom": -29}, {"order": "spins opposed in all of the Pu–Pu pairs at 4.25 Å and none at 6.21 Å", "energy_meV_per_magnetic_atom": -29}, {"order": "spins opposed in 2/3 of the Pu–Pu pairs at 4.25 Å and 1/3 at 6.21 Å", "energy_meV_per_magnetic_atom": -19.3}, {"order": "spins opposed in 2/3 of the Pu–Pu pairs at 4.25 Å and 2/3 at 6.21 Å", "energy_meV_per_magnetic_atom": -19.3}, {"order": "parallel spins", "energy_meV_per_magnetic_atom": 0}]}, "ground_state": {"method": "r²SCAN", "program": "dft", "energy_above_hull_meV_per_atom": 48}, "notes_on_the_results": {"notes": ["By their coarse meshes of k-points, the list's energies can be several meV off.", "Spins are opposed in all of the Pu–Pu pairs at 4.25 Å and in none at 6.08 Å. The spins form alternating (001) layers, 2.4 to 5.1 Å apart. The pairs that O bridges at over 140° are Pu–O–Pu at 4.25 Å (180°), all opposed.", "This is the lowest state found from nine collinear starts. The list's distances and energies, per Pu, are from rougher runs with fewer k-points, on the structure relaxed from parallel spins. With the full k-points, and relaxed only where that promised a gain, this state lies 29 meV per Pu below parallel spins. Relaxing this order promised next to no gain, so its structure is the one to which the parallel start relaxed. The list leaves out further states, from −9.9 up."]}}